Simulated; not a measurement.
{"formula": "Na2In2SiS6", "space_group": "Cc", "property": "relaxed structure and ground state", "method": {"name": "LAK", "program": "VASP 6.6.1", "in_general": "The crystal is relaxed with density functional theory in VASP, a plane-wave PAW code, using LAK, a meta-GGA functional, with spin. DFT starts from a learned potential's guess (PET-MAD or PET-OMat) where that lies near the starting structure, and from the starting structure too where the guess goes far. A few collinear magnetic orders are tried wherever a moment survives, and the relaxation keeps the starting symmetry unless such an order lowers it. All this is at 0 K, for perfectly ordered crystals, without zero-point energy, spin–orbit coupling, a Hubbard U or long-range dispersion forces. VASP gives the energies, forces and stresses, and our own optimiser moves the atoms and the cell, with the stress corrected for the finite cutoff."}, "values": {"volume_Å3_per_atom": 25.35, "density_g_per_cm3": 2.95, "formation_energy_eV_per_atom": -1.084, "band_gap_eV": 2.97, "least_direct_gap_eV": 2.97, "magnetic_order": "none"}, "structure": {"cell": {"a": 12.171, "b": 7.793, "c": 12.436, "beta": 109}, "sites": [["Na", "4a", 0, 0.0746, 0], ["Na", "4a", 0.222, 0.2897, 0.6767], ["In", "4a", 0.0449, 0.4118, 0.3176], ["In", "4a", 0.3596, 0.0564, 0.0132], ["Si", "4a", 0.2974, 0.2221, 0.2574], ["S", "4a", 0.0251, 0.2766, 0.4898], ["S", "4a", 0.2241, 0.0072, 0.3147], ["S", "4a", 0.2235, 0.2393, 0.0778], ["S", "4a", 0.2556, 0.449, 0.334], ["S", "4a", 0.4208, 0.2058, 0.632], ["S", "4a", 0.4818, 0.2239, 0.3076]], "relaxed_in": "LAK", "starting_structure": "a measured one from the Crystallography Open Database", "before_relaxation": {"space_group": "Cc", "cell": {"a": 11.983, "b": 7.786, "c": 12.126, "beta": 108.15}, "sites": [["Na", "4a", 0, 0.0696, 0], ["Na", "4a", 0.2175, 0.3169, 0.661], ["In", "4a", 0.0348, 0.4168, 0.3085], ["In", "4a", 0.3516, 0.0585, 0.0054], ["Si", "4a", 0.2909, 0.22, 0.2539], ["S", "4a", 0.0159, 0.2791, 0.4813], ["S", "4a", 0.216, 0.0031, 0.3085], ["S", "4a", 0.2194, 0.2454, 0.0715], ["S", "4a", 0.2478, 0.4441, 0.3333], ["S", "4a", 0.4147, 0.1982, 0.623], ["S", "4a", 0.4765, 0.2237, 0.3024]]}}, "measured": ["Measured at an unlisted temperature: a = 11.983 Å, b = 7.786 Å, c = 12.126 Å and β = 108.15° (Yohannan and Vidyasagar, Journal of Solid State Chemistry, 2016; COD 1561502). The relaxed volume is 3.7% larger. In the measured cell, the relaxed fractional coordinates put every atom within 0.25 Å of its measured place."], "notes_on_the_results": {"notes": ["Relaxed Na₂In₂SiS₆: space group Cc, 22 atoms in the primitive cell, 25.35 Å³ per atom, 2.95 g/cm³", "Neighbours: Na1 has 5 S at 2.75 to 3.02 Å [distorted NaS₅ trigonal bipyramid]. Na2 has 4 S at 2.73 to 2.88 Å [NaS₄, with angles of 95 to 121°]. In1 and In2 have 4 S at 2.47 to 2.54 Å [InS₄ tetrahedron, angles 98 to 117°]. Si has 4 S (2 at 2.12, 1 at 2.13 and 1 at 2.15 Å) [SiS₄ tetrahedron, angles 104 to 115°]. S1 and S5 have 2 In at 2.47 to 2.49 Å and 2 Na at 2.73 to 2.76 Å. S2, S3 and S6 have 1 Si at 2.12 to 2.13 Å, 1 In at 2.51 to 2.54 Å and 1 Na at 2.81 to 2.88 Å. S4 has 1 Si at 2.15 Å, 1 In at 2.52 Å and 2 Na at 2.76 and 3.02 Å. The shortest Na–Si distance is 3.58 Å, In–Si 3.60 Å, In–In 3.83 Å and Na–In 3.95 Å.", "DFT ends in this structure both from the starting structure and from a learned potential's guess.", "Formation energy: −1.084 eV per atom, from bcc Na (space group Im-3m), tetragonal In (space group I4/mmm), Si (space group Fd-3m) and orthorhombic S₈ (space group Fddd).", "Magnetism: no moments survive from a start with parallel spins.", "Band gap (LAK): 2.97 eV, direct, at Γ."]}, "run_times": {"this_calculation": ["The learned potential PET-MAD, first guess at the structure, which DFT may not use (22 atoms): 13 s on 4 vCPUs (AMD EPYC).", "VASP, LAK single point, 3 runs (22 atoms): from 5.5 min (15 k-points, spin-polarised, light settings) to 7.4 min (48 k-points) on 16 vCPUs (AMD EPYC), summing to 18 min.", "The learned potential PET-OMat, finite-difference Hessian to precondition DFT's relaxation, 2 runs (22 atoms): 13 to 16 s each on 4 vCPUs (AMD EPYC).", "VASP, LAK relaxation, 2 runs (22 atoms): 15 min (15 k-points, 4 steps) and 25 min (9 k-points, 8 steps) on 16 vCPUs (AMD EPYC).", "VASP, LAK single point with band energies (22 atoms, 24 k-points, bands at 57 k-points): 20 min on 16 vCPUs (AMD EPYC).", "Together these used 21 vCPU-hours."]}}